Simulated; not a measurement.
{"formula": "YNiSb", "space_group": "F-43m", "property": "point defect", "of": {"defect": "As on Sb's site"}, "method": {"name": "r²SCAN supercell at one k-point, searched from several starting structures in PBEsol, corrected for its size, and set against HSE06's band edges", "program": "VASP 6.6.1, with our DFT code for the band edges and the permittivity, and pydefect 0.10.1 for the correction"}, "notes": ["An electron that might trap itself beside it wasn't sought. Only the nearest neighbours are listed, so longer bonds may be left out."], "caution": "The crystal's structure or ground state is in some doubt; see the notes after the results.", "structure": {"cell": {"a": 6.33}, "sites": [["Y", "4a", 0, 0, 0], ["Ni", "4c", 0.25, 0.25, 0.25], ["Sb", "4b", 0.5, 0.5, 0.5]], "relaxed_in": "r²SCAN", "starting_structure": "a measured one from the Crystallography Open Database"}, "values": {"host_band_gap_eV": 0.44, "stable_charges": [0], "transition_levels": [], "formation_energy_with_fermi_level_at_valence_band_top_eV": {"0": 0.67}, "formation_energy_with_fermi_level_in_mid_gap_eV": 0.67, "growth_for_these_energies": {"favours_the_defect": "most", "chemical_potentials_from_elements_at_0_K_eV": {"As": -1.17, "Sb": -0.51}, "in_equilibrium_with": ["elemental Ni", "solid YAs from the Materials Project"]}}, "ground_state": {"method": "r²SCAN", "program": "our DFT code", "energy_above_hull_meV_per_atom": 0, "magnetic_order": "none"}, "notes_on_the_results": {"notes": ["Charges from +2 to −2 were calculated, in a supercell of 48 atoms whose images lie 11.0 Å apart. There, at one mean-value k-point, away from Γ, VASP relaxed 15 defect structures with PBEsol, and then, with r²SCAN, the best at each charge that the defect held. A relaxation stops, often at its first step in the second functional, once it is predicted to gain under 4 meV more in the first or 8 meV in the second, and that gain is counted. One that runs out of steps may have up to 50 meV left. The size correction (after Kumagai and Oba) uses a static permittivity of 19.7.", "Aligned by the mean electrostatic potential, HSE06's valence-band top lies 0.12 eV below r²SCAN's, and its conduction-band bottom 0.06 eV below r²SCAN's, whose gap is 0.38 eV with the supercell's settings. These values leave out spin–orbit coupling, which narrows the ground state's gap by 0.04 eV. Unless it is said below, a deep level stays put while those edges move, so its depth changes by that edge's shift.", "The defect is neutral at every Fermi level, with no level in the gap.", "At a charge of 0, it has 4 Ni at 2.72 Å and 6 Y at 3.11 Å, where Sb had 4 Ni at 2.74 Å and 6 Y at 3.17 Å.", "The remaining notes are on the crystal's structure and ground state.", "Without spin–orbit coupling, a narrow gap in r²SCAN of a compound of Sb, Te, Hg or Tl can be too wide as well as too narrow."], "on_the_method": {"known_error": "This sort of defect wasn't checked systematically, but donors' levels deeper than 0.1 eV were 0.4 eV from measured ones on average, and anion vacancies' 0.6 eV; formation energies were 0.5 eV off for Schottky and Frenkel pairs, nearly all in halides, and a like calculation of neutral oxygen vacancies was 0.8 eV off."}}, "run_times": {"this_property": ["Our DFT code, r²SCAN single point (3 atoms, 5×5×5 k-mesh): 6 s on 4 vCPUs (AMD EPYC).", "Our DFT code, HSE06 single point with band energies (3 atoms, 6×6×6 k-mesh, bands at 1 k-point): 15 s on 16 vCPUs (AMD EPYC).", "Our DFT code, r²SCAN single point with band energies (3 atoms, 7×7×7 k-mesh, bands at 4 k-points): 5 s on 4 vCPUs (AMD EPYC).", "Our DFT code, r²SCAN DFPT Γ-point phonons, permittivity and Born charges with their ground state (3 atoms, 7×7×7 k-mesh, further k-points of its own for the field's response): 22 s on 4 vCPUs (AMD EPYC).", "pydefect, finite-size charge corrections, 12 runs: 2 to 3 s each on 4 vCPUs (AMD EPYC), summing to 30 s.", "Its runs, timed or not, include those on the perfect crystal, and any on an element, but not those behind its hull of competing phases."]}}